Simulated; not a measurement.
{"subject": "Diffusion of one Al adatom on Cu(100) under 3% of biaxial tension", "series": ["Adatoms on Cu(100) under 3% of biaxial tension, in which the adatom changes", "Al adatoms on Cu(100), under strain, in which the biaxial strain changes"], "substrate": "The cell has Cu₈₀ and one adatom, in 10.37 × 10.37 Å at 90°, and is 22.6 Å high. It was cut from the fcc crystal (a = 3.561 Å in r²SCAN+rVV10), with close-packed rows along x, and its lowest 32 atoms are held. The clean slab was relaxed in each semilocal method, also from one random shake, which found nothing lower by over 0.02 eV. No other reconstruction was tried, whatever the real face does.", "method": {"r²SCAN+rVV10": "Plane-wave PAW in the DFT code, with a cutoff of 450 eV (the middle of a smooth one), 3 × 3 k-points centred on Γ, Gaussian smearing of 0.15 eV extrapolated to zero, and a dipole correction. Sites and saddles were run without spin, unless a test of each found a lower magnetic state. Each site and saddle is converged to 0.03 eV/Å on DFT's own forces, and each saddle's DFT curvature along its path is negative or nearly zero, unless a doubt says otherwise. Forces had an SCF tolerance of 1e-6 eV an atom, which is looser than the default. Each energy had the default, and the program's search for lower electronic states.", "PBEsol": "Converged in the same way at its own lattice constant (+0.1%), with a cutoff of 420 eV. Its points began at r²SCAN+rVV10's, and it had no search of its own for other sites or paths.", "RPBE": "Converged in the same way at its own lattice constant (+3.2%), with a cutoff of 420 eV. Its points began at r²SCAN+rVV10's, and it had no search of its own for other sites or paths.", "search": "The learned potential PET-MAD-S v1.6.0 and then PET-OMAD-S v1.0.0, corrected to this case's 14 r²SCAN+rVV10 points, proposed the structures. From 5 unlike places it found 1 site and traced 1 path between sites, and 2 exchanges with one surface atom, of which DFT followed the lowest if it came within about 0.6 eV of the hops. Every energy here is DFT's, but which sites a saddle joins, and the stability of each point in other directions, rest on that corrected potential.", "left_out": "The energies have no zero-point or thermal part, and no spin–orbit coupling. The cell is neutral, and the surface has no defects but those named."}, "known_errors": ["No measurement on a strained, capped, alloyed or partly covered metal was compared. Against 87 measured barriers on flat faces, mostly of metals, r²SCAN+rVV10's median error is 26% (0.08 eV), more often too high than too low, which misses our mark of 20%. Between cases that share an adatom or a substrate and differ by over 0.1 eV, it has the right order in 169 of 186 pairs, with a mean error of 47% of the mean difference. The measurements have errors too, and those of different laboratories sometimes differ severalfold. On the 67 that all three have, the median errors are 25% in r²SCAN+rVV10, 26% in PBEsol and 19% in RPBE.", "Against 26 measured adsorption energies of metal atoms, nearly all on metals, r²SCAN+rVV10's median error is 26% (0.53 eV; always guessing the measured median gives 15%), and it binds too strongly in 21. That misses our mark of 10%.", "A harder search from other starts, begun on another potential, was made for 24 random cases of this sort. It changed none of 31 barriers by over 0.03 eV, and 2 more had a value in only one of the searches. Rearranged structures are only met by chance, and it met one over 0.1 eV below the usual search's lowest in 1 of those cases. In one its lowest site was 1.6 eV (20%) higher.", "In 15 random cases on flat metals, two more layers with a finer k-mesh and more vacuum changed barriers by a mean of 0.01 eV (2% of their mean size) and at most 0.03 eV, and adsorption energies by a mean of 0.04 eV (1% or less of their mean size) and at most 0.14 eV. In 1 case the larger cell gave no barrier. In one more the two cells' lowest sites were unlike structures, 2.8 eV apart.", "In 11 random cases on flat metals, a wider cell changed barriers by a mean of 0.01 eV (3% of their mean size) and at most 0.07 eV, and adsorption energies by a mean of 0.04 eV (1% of their mean size) and at most 0.11 eV. In one more the two cells' lowest sites were unlike structures, 1.1 eV apart."], "meanings": "An adsorption energy is from the clean slab and the free atom, and is negative where the atom binds. A barrier for hopping is the highest saddle on the lowest route that was found from the adatom's lowest site to a copy of it, less that site's energy. A structure counts as rearranged, and not as a site, if an atom of the slab has left its place, or if the adatom lies over 2 Å below where it would touch the slab from above (by covalent radii). In an exchange the adatom takes a surface atom's place, and that atom becomes the adatom. Its barrier also counts from the lowest site.", "energies_eV": {"barrier for hopping, in the easiest direction": {"r²SCAN+rVV10": 0.607, "PBEsol": 0.595, "RPBE": 0.529}, "barrier for exchange with a surface atom": {"r²SCAN+rVV10": 0.468, "PBEsol": 0.431, "RPBE": 0.285}, "adsorption energy": {"r²SCAN+rVV10": -3.819, "PBEsol": -3.881, "RPBE": -3.071}}, "agreement_between_methods": ["The barrier for hopping spans 0.078 eV among these 3 methods, or 14% of their mean size.", "The adsorption energy spans 0.810 eV among these 3 methods, or 23% of their mean size.", "Of the easiest hop and exchange, exchange is lower in r²SCAN+rVV10, PBEsol and RPBE.", "They agree on the sign of each energy that more than one of them gives."], "rates_per_second": {"about": "At 25, 100, 250 and 400 °C, for crossing one copy of that saddle from the site that its barrier counts from, by transition-state theory with no tunnelling or recrossing. Every method takes r²SCAN+rVV10's prefactors, which treat the adatom alone, on a held slab, as a quantum harmonic oscillator. The prefactors haven't been checked against measurements, and an error of 0.1 eV in a barrier changes a rate 49-fold at 25 °C and 5.6-fold at 400 °C.", "hopping, in the easiest direction": {"prefactor": "7.1e12, 7.0e12, 6.9e12, 6.9e12 (from vibrations of 6.1, 6.1 and 6.9 THz at the site, and 5.0 and 7.6 THz across the saddle)", "r²SCAN+rVV10": "3.9e2, 4.4e4, 9.8e6, 2.0e8", "PBEsol": "6.2e2, 6.4e4, 1.3e7, 2.4e8", "RPBE": "8.1e3, 5.0e5, 5.5e7, 7.5e8", "fastest_over_slowest": "21, 11, 5.6, 3.8"}, "exchange with a surface atom": {"prefactor": "7.1e12, 7.0e12, 6.9e12, 6.9e12 (assumed to be that for hopping in the easiest direction, so these rates may be tenfold off or more)", "r²SCAN+rVV10": "8.7e4, 3.3e6, 2.1e8, 2.2e9", "PBEsol": "3.7e5, 1.1e7, 4.9e8, 4.1e9", "RPBE": "1.1e8, 9.9e8, 1.2e10, 5.0e10", "fastest_over_slowest": "1.2e3, 3.0e2, 58, 23"}}, "routes_in_r²SCAN+rVV10": {"barrier for hopping, in the easiest direction": "Routes of this height span the whole plane. On the corrected potential one of them has 1 move, of 2.6 Å, and advances by (0.0, 2.6) Å.", "barrier for exchange with a surface atom": "On the corrected potential the Cu atom that is pushed out ends 3.7 Å from where the adatom was."}, "sites_and_saddles_in_r²SCAN+rVV10": {"lowest site": {"place": "a fourfold hollow", "nearest_neighbours_A": "4 Cu at 2.41", "height_over_the_clean_slab's_outermost_atom_A": 1.53, "most_displaced_atom_of_the_slab": "Cu, by 0.08 Å", "adatom's_Bader_charge_e": 0.97, "adatom's_Hirshfeld_moment_muB": 0.0, "change_in_the_work_function_eV": -0.02, "atoms_around_the_adatom_A": "Al 0.00 0.00 0.00; Cu -1.34 -1.34 -1.49; Cu -1.34 1.34 -1.49; Cu 1.34 -1.34 -1.49; Cu 1.34 1.34 -1.49; Cu 0.00 0.00 -3.17; Cu 2.59 0.00 -3.17; Cu 0.00 2.59 -3.17; Cu 0.00 -2.59 -3.17; Cu -2.59 0.00 -3.17"}, "saddle of the hop": {"energy_over_the_lowest_site_eV": 0.607, "place": "a bridge", "nearest_neighbours_A": "2 Cu at 2.34", "height_over_the_clean_slab's_outermost_atom_A": 1.87, "most_displaced_atom_of_the_slab": "Cu, by 0.07 Å", "adatom's_Bader_charge_e": 0.78, "adatom's_Hirshfeld_moment_muB": 0.0, "change_in_the_work_function_eV": -0.07, "adatom's_rough_share_of_the_motion_along_the_path": 0.96, "atoms_around_the_adatom_A": "Al 0.00 0.00 0.00; Cu 1.37 0.00 -1.90; Cu -1.36 0.00 -1.90; Cu -1.29 2.54 -1.83; Cu -1.29 -2.54 -1.83; Cu 1.30 -2.54 -1.83; Cu 1.30 2.54 -1.83; Cu 0.00 1.30 -3.54; Cu 0.00 -1.30 -3.54"}, "saddle of the exchange": {"energy_over_the_lowest_site_eV": 0.468, "nearest_neighbours_A": "1 Cu at 2.32, 2 Cu at 2.34, 1 Cu at 2.54, 1 Cu at 2.63", "height_over_the_clean_slab's_outermost_atom_A": 0.94, "most_displaced_atom_of_the_slab": "Cu, by 1.25 Å, with its neighbours 2 Cu at 2.30, 1 Al at 2.32, 1 Cu at 2.43, 1 Cu at 2.63 Å", "adatom's_Bader_charge_e": 1.28, "adatom's_Hirshfeld_moment_muB": 0.0, "change_in_the_work_function_eV": 0.03, "adatom's_rough_share_of_the_motion_along_the_path": 0.39, "atoms_around_the_adatom_A": "Al 0.00 0.00 0.00; Cu -1.63 -1.63 -0.26; Cu -0.98 1.91 -0.93; Cu 1.91 -0.98 -0.93; Cu 1.68 1.68 -0.90; Cu 0.40 0.40 -2.57; Cu -2.15 0.38 -2.50; Cu 0.38 -2.15 -2.50; Cu -3.67 -0.80 -0.93; Cu -0.80 -3.67 -0.93; Cu 0.42 3.00 -2.61; Cu 3.00 0.42 -2.61; Cu -2.17 -2.17 -2.56; Cu -3.51 1.74 -0.95; Cu 1.74 -3.51 -0.95"}, "end of the exchange": {"nearest_neighbours_A": "1 Cu at 2.40, 1 Cu at 2.50, 1 Cu at 2.55, 1 Cu at 2.56, 2 Cu at 2.57, 1 Cu at 2.63, 2 Cu at 2.70", "height_over_the_clean_slab's_outermost_atom_A": 0.14, "most_displaced_atom_of_the_slab": "Cu, by 2.41 Å, with its neighbours 1 Cu at 2.37, 2 Cu at 2.38, 1 Al at 2.40 Å", "place": "in the place of the atom that it pushed out", "adatom's_Bader_charge_e": 1.43, "adatom's_Hirshfeld_moment_muB": 0.0, "change_in_the_work_function_eV": -0.12, "atoms_around_the_adatom_A": "Al 0.00 0.00 0.00; Cu -1.40 -1.40 1.36; Cu 1.24 1.24 -1.78; Cu -1.36 1.23 -1.78; Cu 1.23 -1.36 -1.78; Cu -0.06 2.56 -0.13; Cu 2.57 -0.06 -0.13; Cu -1.36 -1.36 -1.79; Cu -0.03 -2.70 -0.11; Cu -2.70 -0.04 -0.11; Cu -0.06 -0.06 -3.48; Cu 2.53 2.53 -0.13; Cu -2.65 2.53 -0.13; Cu 2.53 -2.65 -0.13; Cu -2.70 -2.71 -0.13"}}, "clean_surface": {"work_function_eV": {"r²SCAN+rVV10": 4.54, "PBEsol": 4.58, "RPBE": 4.27}, "top_layer's_d_band_centre_from_the_Fermi_level_eV": {"r²SCAN+rVV10": {"Cu": -2.43}}}, "free_atom": {"moment_muB": {"r²SCAN+rVV10": 1.0, "PBEsol": 1.0, "RPBE": 1.0}}, "run_times": ["r²SCAN+rVV10 relaxation of a bulk metal in the DFT code (1 atoms): 8 s on 8 vCPUs (AMD EPYC).", "r²SCAN+rVV10 relaxation of a clean slab (80 atoms): 387 s on 16 vCPUs (AMD EPYC).", "search for sites and paths on the learned potential PET-MAD-S v1.6.0 (81 atoms): 144 s on 8 vCPUs (AMD EPYC).", "r²SCAN+rVV10 single points that steer the search in the DFT code, 3 runs (81 atoms): 66 to 270 s each on 16 vCPUs (AMD EPYC, AMD EPYC 9755, Intel Xeon).", "search for sites and paths on the learned potential PET-OMAD-S v1.0.0, corrected to the DFT points so far, 2 runs (81 atoms): 141 to 148 s each on 8 vCPUs (Intel Xeon).", "r²SCAN+rVV10 points that settle a minimum, and its search for lower states, in the DFT code, 2 runs (81 atoms): 494 to 586 s each on 16 vCPUs (AMD EPYC).", "r²SCAN+rVV10 points that settle a saddle, and its search for lower states, in the DFT code, 2 runs (81 atoms): 512 to 1,682 s each on 16 vCPUs (AMD EPYC, Intel Xeon).", "r²SCAN+rVV10 single point of a clean slab, with the search for lower states, in the DFT code (80 atoms): 411 s on 16 vCPUs (AMD EPYC).", "r²SCAN+rVV10 states of a free atom in the DFT code (1 atoms): 222 s on 8 vCPUs (AMD EPYC).", "r²SCAN+rVV10 single points for the adatom's vibrations in the DFT code, 2 runs (81 atoms): 214 to 318 s each on 16 vCPUs (AMD EPYC, AMD EPYC 9755).", "PBEsol relaxation of a bulk metal in the DFT code (1 atoms): 7 s on 8 vCPUs (AMD EPYC).", "PBEsol relaxation of a clean slab, 2 runs (80 atoms): 22 to 308 s each on 16 vCPUs (AMD EPYC).", "PBEsol single point of a clean slab, with the search for lower states, in the DFT code (80 atoms): 300 s on 16 vCPUs (AMD EPYC).", "PBEsol states of a free atom in the DFT code (1 atoms): 65 s on 8 vCPUs (AMD EPYC).", "PBEsol points that settle a minimum, and its search for lower states, in the DFT code (81 atoms): 265 s on 16 vCPUs (AMD EPYC).", "PBEsol points that settle a saddle, and its search for lower states, in the DFT code, 2 runs (81 atoms): 299 to 688 s each on 16 vCPUs (AMD EPYC, Intel Xeon).", "RPBE relaxation of a bulk metal in the DFT code (1 atoms): 6 s on 8 vCPUs (AMD EPYC).", "RPBE relaxation of a clean slab, 2 runs (80 atoms): 18 to 238 s each on 16 vCPUs (AMD EPYC).", "RPBE single point of a clean slab, with the search for lower states, in the DFT code (80 atoms): 323 s on 16 vCPUs (AMD EPYC).", "RPBE states of a free atom in the DFT code (1 atoms): 41 s on 8 vCPUs (AMD EPYC).", "RPBE points that settle a minimum, and its search for lower states, in the DFT code (81 atoms): 364 s on 16 vCPUs (AMD EPYC).", "RPBE points that settle a saddle, and its search for lower states, in the DFT code, 2 runs (81 atoms): 574 to 708 s each on 16 vCPUs (Intel Xeon)."]}